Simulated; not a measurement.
{"series": "Ions by the loss of py from Al(py)X3, in the gas", "what_changes": "the ligand X", "about": "These values are gathered from the members' own records, and the series may have further members that aren't given here. A pair of members is compared in the methods that have both. The methods disagree on it if two put it in opposite orders, each by more than any stated margin, and it's otherwise too close to tell if one is within that margin. Signs are counted likewise. A percentage is null where the mean size is within the margin. Agreement between methods doesn't show that they're right.", "quantities": [{"quantity": "the threshold at 0 K of dissociative ionisation, in eV", "methods_and_checks": ["A threshold is the least energy that an electron has to bring for the parts at rest, with no barrier or resonance calculated, and a negative one means that the step gives out energy. Single points in PySCF, in a triple-zeta basis with diffuse functions (quadruple zeta for CCSD(T)), on ωB97X-D3(BJ) structures, with a shared spin–orbit shift and, unless the value is vertical, zero-point energy. A member may never have been made. Each ion has the lowest form that any start reached. Other isomers weren't searched for, and may lie lower. The check that follows covers only the members that are marked as within it. On 16 measured thresholds of dissociative ionisation (of halomethanes, three hydrides and three carbonyls), ωB97M-V is off by a mean of 0.25 eV (2.1%), which passes the limit of 3% that was set beforehand, as do its trends."], "members": [{"member": "e⁻ + AlH3(py) → AlH3⁺ + pyridine + 2 e⁻ (X = H)", "ωB97M-V": 11.61, "PBE0-D3(BJ)": 11.51, "r²SCAN-D4": 11.49, "B2GP-PLYP-D3(BJ)": 11.59, "CCSD(T)": 11.74}, {"member": "e⁻ + AlMe3(py) → AlMe3⁺ + pyridine + 2 e⁻ (X = Me)", "ωB97M-V": 9.98, "PBE0-D3(BJ)": 9.85, "r²SCAN-D4": 9.79, "B2GP-PLYP-D3(BJ)": 9.97, "CCSD(T)": 10.12}, {"member": "e⁻ + AlF3(py) → AlF3⁺ + pyridine + 2 e⁻ (X = F)", "note": "ωB97M-V is 0.43 eV from CCSD(T) for this value, so the main value is unsure.", "ωB97M-V": 15.99, "PBE0-D3(BJ)": 15.83, "r²SCAN-D4": 15.65, "B2GP-PLYP-D3(BJ)": 16.26, "CCSD(T)": 16.41}, {"member": "e⁻ + AlCl3(py) → AlCl3⁺ + pyridine + 2 e⁻ (X = Cl)", "ωB97M-V": 13.13, "PBE0-D3(BJ)": 12.97, "r²SCAN-D4": 12.89, "B2GP-PLYP-D3(BJ)": 13.19, "CCSD(T)": 13.31}, {"member": "e⁻ + AlBr3(py) → AlBr3⁺ + pyridine + 2 e⁻ (X = Br)", "ωB97M-V": 12.14, "PBE0-D3(BJ)": 11.99, "r²SCAN-D4": 11.95, "B2GP-PLYP-D3(BJ)": 12.18, "CCSD(T)": 12.3}], "agreement": {"margin": 0.05, "all methods": {"on_each_member's_sign": {"agree": 5, "disagree": 0}, "on_each_pair's_order": {"agree": 10, "disagree": 0}}, "PBE0-D3(BJ) against ωB97M-V": {"on_each_member's_sign": {"agree": 5, "disagree": 0}, "on_each_pair's_order": {"agree": 10, "disagree": 0}, "mean_difference": -0.14, "mean_absolute_difference_as_percent_of_the_mean_size": 1.1, "mean_absolute_difference_in_changes_between_members_as_percent_of_their_mean_size": 1.1}, "r²SCAN-D4 against ωB97M-V": {"on_each_member's_sign": {"agree": 5, "disagree": 0}, "on_each_pair's_order": {"agree": 10, "disagree": 0}, "mean_difference": -0.216, "mean_absolute_difference_as_percent_of_the_mean_size": 1.7, "mean_absolute_difference_in_changes_between_members_as_percent_of_their_mean_size": 3.6}, "B2GP-PLYP-D3(BJ) against ωB97M-V": {"on_each_member's_sign": {"agree": 5, "disagree": 0}, "on_each_pair's_order": {"agree": 10, "disagree": 0}, "mean_difference": 0.068, "mean_absolute_difference_as_percent_of_the_mean_size": 0.6, "mean_absolute_difference_in_changes_between_members_as_percent_of_their_mean_size": 4.8}, "CCSD(T) against ωB97M-V": {"on_each_member's_sign": {"agree": 5, "disagree": 0}, "on_each_pair's_order": {"agree": 10, "disagree": 0}, "mean_difference": 0.206, "mean_absolute_difference_as_percent_of_the_mean_size": 1.6, "mean_absolute_difference_in_changes_between_members_as_percent_of_their_mean_size": 4.6}}}, {"quantity": "the threshold at 0 K of dissociative attachment, with the electron on what remains, in eV", "methods_and_checks": ["A threshold is the least energy that an electron has to bring for the parts at rest, with no barrier or resonance calculated, and a negative one means that the step gives out energy. Single points in PySCF, in a triple-zeta basis with diffuse functions (quadruple zeta for CCSD(T)), on ωB97X-D3(BJ) structures, with a shared spin–orbit shift and, unless the value is vertical, zero-point energy. A member may never have been made. Each ion has the lowest form that any start reached. Other isomers weren't searched for, and may lie lower. Thresholds of attachment aren't checked against measurements."], "members": [{"member": "e⁻ + AlH3(py) → AlH3⁻ + pyridine (X = H)", "ωB97M-V": 0.98, "PBE0-D3(BJ)": 0.79, "r²SCAN-D4": 0.76, "B2GP-PLYP-D3(BJ)": 0.99, "CCSD(T)": 0.91}, {"member": "e⁻ + AlMe3(py) → AlMe3⁻ + pyridine (X = Me)", "ωB97M-V": 1.27, "PBE0-D3(BJ)": 1.1, "r²SCAN-D4": 1.08, "B2GP-PLYP-D3(BJ)": 1.24, "CCSD(T)": 1.18}, {"member": "e⁻ + AlF3(py) → AlF3⁻ + pyridine (X = F)", "ωB97M-V": 1.0, "PBE0-D3(BJ)": 0.79, "r²SCAN-D4": 0.82, "B2GP-PLYP-D3(BJ)": 0.95, "CCSD(T)": 0.92}, {"member": "e⁻ + AlCl3(py) → AlCl3⁻ + pyridine (X = Cl)", "ωB97M-V": 0.5, "PBE0-D3(BJ)": 0.32, "r²SCAN-D4": 0.3, "B2GP-PLYP-D3(BJ)": 0.48, "CCSD(T)": 0.45}, {"member": "e⁻ + AlBr3(py) → AlBr3⁻ + pyridine (X = Br)", "ωB97M-V": 0.27, "PBE0-D3(BJ)": 0.1, "r²SCAN-D4": 0.06, "B2GP-PLYP-D3(BJ)": 0.27, "CCSD(T)": 0.23}], "agreement": {"margin": 0.05, "all methods": {"on_each_member's_sign": {"agree": 5, "disagree": 0}, "on_each_pair's_order": {"agree": 9, "disagree": 0, "too_close_to_tell": 1}}, "PBE0-D3(BJ) against ωB97M-V": {"on_each_member's_sign": {"agree": 5, "disagree": 0}, "on_each_pair's_order": {"agree": 9, "disagree": 0, "too_close_to_tell": 1}, "mean_difference": -0.184, "mean_absolute_difference_as_percent_of_the_mean_size": 22.9, "mean_absolute_difference_in_changes_between_members_as_percent_of_their_mean_size": 4.0}, "r²SCAN-D4 against ωB97M-V": {"on_each_member's_sign": {"agree": 5, "disagree": 0}, "on_each_pair's_order": {"agree": 9, "disagree": 0, "too_close_to_tell": 1}, "mean_difference": -0.2, "mean_absolute_difference_as_percent_of_the_mean_size": 24.9, "mean_absolute_difference_in_changes_between_members_as_percent_of_their_mean_size": 4.0}, "B2GP-PLYP-D3(BJ) against ωB97M-V": {"on_each_member's_sign": {"agree": 5, "disagree": 0}, "on_each_pair's_order": {"agree": 9, "disagree": 0, "too_close_to_tell": 1}, "mean_difference": -0.018, "mean_absolute_difference_as_percent_of_the_mean_size": 2.7, "mean_absolute_difference_in_changes_between_members_as_percent_of_their_mean_size": 6.0}, "CCSD(T) against ωB97M-V": {"on_each_member's_sign": {"agree": 5, "disagree": 0}, "on_each_pair's_order": {"agree": 9, "disagree": 0, "too_close_to_tell": 1}, "mean_difference": -0.066, "mean_absolute_difference_as_percent_of_the_mean_size": 8.2, "mean_absolute_difference_in_changes_between_members_as_percent_of_their_mean_size": 5.2}}}]}